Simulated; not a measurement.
{"formula": "Y2Ni12As7", "space_group": "P-6", "property": "surface energy and work function", "of": {"face": "(1 1 -2 0)", "terminations": ["Ni (out of Ni2As), with Ni at 0.51 Å beneath it as cut", "NiAs (out of Ni2As), with NiAs at 0.52 Å beneath it as cut"]}, "method": {"name": "r²SCAN on a slab", "program": "dft", "known_error": "In our r²SCAN tests, work functions were 0.2 eV too low on average and up to 0.7 (37 faces of 16 crystals), and five elements' mean surface energies within 21% of measurement; compounds' are untested."}, "notes": ["The slab has no spin, so any moment that Ni would take up at the face is left out.", "The surface stress is rough: in our test on one face of a metal, it went from 0.8 to 1.9 N/m with the mesh and the thickness.", "The cut shares one plane's atoms unevenly between the two sides, and a face that ends in a whole plane can have very different values.", "The cut breaks 21.2 Ni–As (2.25 to 2.63 Å), 21.2 Ni–Ni (2.53 to 2.99 Å), 11.4 Y–Ni (3.05 to 3.27 Å) and 3.3 Y–As (2.96 Å) bonds per nm², for the two new faces together.", "The slab's two sides differ, so its energy and stress are their means, and any pair of numbers is in the order of the terminations.", "The slab is bare and stoichiometric. A learned potential (PET-OMat) chose its cut and starting positions, from which r²SCAN relaxed it, with its middle held. A reconstruction may have been missed, and no other thickness was tried."], "structure": {"cell": {"a": 9.289, "c": 3.81}, "sites": [["Y", "1a", 0, 0, 0], ["Y", "1d", "1/3", "2/3", 0.5], ["Ni", "3j", 0.1028, 0.3915, 0], ["Ni", "3j", 0.3878, 0.2053, 0], ["Ni", "3k", 0.0432, 0.7593, 0.5], ["Ni", "3k", 0.5528, 0.124, 0.5], ["As", "1e", "2/3", "1/3", 0], ["As", "3j", 0.0713, 0.6233, 0], ["As", "3k", 0.2612, 0.0356, 0.5]], "relaxed_in": "r²SCAN", "starting_structure": "a calculated one from the Materials Project", "slab": {"atoms": 63, "thickness_A": 13.9, "surface_cell": {"a": 3.81, "b": 16.09, "gamma": 90.0}}}, "values": {"mean_surface_energy_J_per_m2": 1.34, "work_function_eV": [4.56, 4.47], "mean_tensile_surface_stress_averaged_over_directions_N_per_m": 1.2, "outer_atoms_move_out_from_slab_middle_A": [{"Ni": -0.5}, {"As": 0.05, "Ni": -0.7}]}, "ground_state": {"method": "r²SCAN", "program": "dft", "energy_above_hull_meV_per_atom": 0, "magnetic_order": "none"}, "notes_on_the_results": {"notes": ["Another cut of this face gives 1.33 J/m², as the mean of its two sides."]}, "run_times": {"this_property": ["The learned potential PET-OMat, first guess at the structure, which DFT may not use (21 atoms): 8 s on 4 vCPUs (AMD EPYC).", "The learned potential PET-OMat, screening and relaxations of candidate slabs, 3 runs (at most 112 atoms): from 31 s (1 face) to 3.7 min (10 faces) on 16 vCPUs (AMD EPYC), summing to 5.0 min.", "r²SCAN relaxation in a fixed cell, 4 runs (cell with vacuum, 5 steps): from 57 s (63 atoms, 16 k-points) to 3.0 min (63 atoms, 30 k-points) on 16 vCPUs (AMD EPYC), summing to 8.2 min.", "r²SCAN single point, 7 runs: from 40 s (21 atoms, 648 k-points) to 3.6 min (63 atoms, 60 k-points, cell with vacuum) on 16 vCPUs (AMD EPYC), summing to 14 min.", "Together these used 7.3 vCPU-hours.", "These runs were for 4 cuts of its faces together."]}}